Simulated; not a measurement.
{"formula": "Na2ZnSn2S6", "space_group": "Fdd2", "property": "the band gap in the modified Becke–Johnson potential, a semilocal stand-in for a hybrid", "method": {"name": "the mBJ potential, starting from the crystal as relaxed in r²SCAN+rVV10", "program": "VASP 6.6.1", "run_in": "mBJ", "in_general": "Tran and Blaha's potential (2009) is made for gaps. It is self-consistent on the ground state's structure and magnetic order, without spin–orbit coupling. In our tests against measured gaps, it erred by 0.2 eV without bias for 29 common s–p semiconductors, where r²SCAN was 0.55 too low. mBJ averaged 0.7 too low for wide-gap insulators, 0.4 for empty d shells and 1.3 for copper(I). Open d shells can be far off. VASP gives the potential and its levels, and our own scripts find the band edges.", "caveats": ["The authors of mBJ fitted its two parameters to the measured band gaps of 23 solids, and this crystal may have been among them."]}, "values": {"band_gap_in_mBJ_in_eV": 2.78, "excess_of_the_least_direct_gap_over_the_band_gap_in_mBJ_in_eV": 0}, "structure": {"cell": {"a": 13.008, "b": 23.448, "c": 7.241}, "sites": [["Na", "16b", 0.0785, 0.2005, 0], ["Zn", "8a", 0, 0, 0.2376], ["Sn", "16b", 0.1225, 0.1111, 0.5143], ["S", "16b", 0.0372, 0.4208, 0.5545], ["S", "16b", 0.0547, 0.3629, 0.0762], ["S", "16b", 0.1044, 0.2648, 0.6724]], "relaxed_in": "r²SCAN+rVV10", "starting_structure": "a measured one from the Crystallography Open Database"}, "notes_on_the_results": {"notes": ["Band gap in mBJ, by VASP, on the structure that r²SCAN+rVV10 gave: 2.78 eV, direct, at Γ.", "The potential's strength c, which follows from the cell's mean of |∇ρ|/ρ, is 1.30. Becke and Johnson's own potential has c = 1.", "Band gap in r²SCAN+rVV10 itself, by our DFT code in the ground state: 2.18 eV, direct, at Γ."]}, "run_times": {"this_calculation": ["VASP, mBJ ground state and band-edge search (22 atoms, 20 k-points): 11 min on 16 vCPUs (AMD EPYC)."]}}